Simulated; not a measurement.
{"formula": "MgMnCrS4", "space_group": "C2/c", "property": "orbital make-up of the electronic states", "method": {"name": "r²SCAN, with Löwdin's projections of the states", "program": "our DFT code", "known_error": "In our tests on 61 crystals, our DFT code and VASP agreed within 0.05 eV on a centre and 1 point on a share nine times in ten, but another choice of orbitals often changes a share by 10 to 60% of itself, and typically moves a centre by 0.1 eV, or by 0.3 for an early metal's d and 0.7 for a metal's p."}, "notes": ["Our DFT code projects the states on free atoms' orbitals, made orthogonal by Löwdin's method, and our own script averages over energy, so counts and shares are approximate.", "A shell's centre is the mean energy of the middle 80% of its filled states, over all its element's atoms, and its marks are the means around their 10% and 90% points. Its count includes its share of the bonds, so a formally empty shell has one too.", "Energies are from the valence-band top, and states are counted down to −12 eV, or −17 for Cr 3d and S 3p. A shell may have gaps between its marks, so its centre is a mean and needn't be a level. Weight in a distant band can pull a mark far out, and the centre too.", "The shares of the highest filled and the lowest empty state are means over any states that are degenerate with them. Those within 0.3 eV can differ, since a flatter band nearby can outweigh that state.", "The rest of the states lies in shells that aren't named, such as most elements' outer s, or in no orbital, as between the atoms. Most metals' empty p shells aren't projected on, so their neighbours' counts and shares take in part of that weight.", "The remaining notes are on the crystal's structure and ground state.", "r²SCAN can choose the wrong magnetic order, or give one to a crystal that really has none."], "caution": "The crystal's structure or ground state is in some doubt; see the notes after the results.", "structure": {"cell": {"a": 9.916, "b": 10.181, "c": 7.207, "beta": 132.79}, "sites": [["Mg", "4e", 0, 0.378, 0.25], ["Mn", "4c", 0.25, 0.25, 0], ["Cr", "4a", 0, 0, 0], ["S", "8f", 0.0087, 0.2366, 0.99], ["S", "8f", 0.224, 0.0123, 0.9604]], "relaxed_in": "r²SCAN", "starting_structure": "a calculated one from the Materials Project"}, "values": {"filled_shells": {"Mn 3d": {"electrons_per_atom": 5.2, "centre_eV": -3.39, "lower_mark_eV": -4.9, "upper_mark_eV": -1.5}, "Cr 3d": {"electrons_per_atom": 4.6, "centre_eV": -2.59, "lower_mark_eV": -5.7, "upper_mark_eV": -1.2}, "S 3p": {"electrons_per_atom": 4.9, "centre_eV": -3.28, "lower_mark_eV": -5.2, "upper_mark_eV": -1.3}}, "shares_within_0.3_eV_of_the_valence_band_top_percent": {"S 3p": 58, "Mn 3d": 32, "Cr 3d": 5, "the rest": 5}, "shares_within_0.3_eV_of_the_conduction_band_bottom_percent": {"S 3p": 56, "Mn 3d": 34, "Cr 3d": 2, "the rest": 8}, "shares_of_the_highest_filled_state_percent": {"S 3p": 60, "Mn 3d": 30, "Cr 3d": 6, "the rest": 4}, "shares_of_the_lowest_empty_state_percent": {"S 3p": 54, "Mn 3d": 36, "Cr 3d": 1, "the rest": 10}}, "ground_state": {"method": "r²SCAN", "program": "our DFT code", "energy_above_hull_meV_per_atom": 46, "magnetic_order": "antiferromagnetic"}, "notes_on_the_results": {"notes": ["The remaining notes are on the crystal's structure and ground state.", "The crystal's relaxation began in space group Imma with 14 atoms in the primitive cell, and didn't keep that symmetry.", "Against the structure on which the magnetic orders were first compared, the lowest one's relaxation strains the crystal by up to 4.0% and shifts atoms by up to 0.11 Å.", "Calculated moments can open a gap as narrow as this crystal's in one that is really a metal, as r²SCAN's do in TaSe₂, though a real gap may also be wider."]}, "run_times": {"this_property": ["Our DFT code, r²SCAN single point with density of states (14 atoms, 150 k-points, 1,100-point k-mesh for the density of states, spin-polarised): 3.0 min on 16 vCPUs (AMD EPYC)."]}}